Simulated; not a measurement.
{"formula": "ZnSbBO5", "space_group": "C2/c", "property": "relaxed structure and formation energy", "method": {"name": "r²SCAN", "program": "dft", "known_error": "On oxides and halides in our tests, it missed measured formation enthalpies by 0.07 eV per atom and volumes by 1% on average. Its competing phases and elements may have used any of our builds. Put on one zero, their energies agreed within 0.13 meV per atom in nine of ten, but about one magnetic run in fifty ended in another state."}, "notes": ["A learned potential took the relaxation's first steps, and DFT finished it. No distortion of lower symmetry was looked for, except any that an order of spins or orbitals brings, so the crystal may be unstable against one.", "The values with spin–orbit coupling rest on a further run, with no atom moved. All the others leave it out.", "The hull is built from a list of measured and predicted phases of these elements, in the same method. Most of those were relaxed by a learned potential and then loosely by DFT, which in a few left the potential's cell as it was.", "A label such as O1 counts that element's sites, in the structure's order.", "Our list of phases has no other structure of this formula, so none was compared.", "The gap in r²SCAN is typically 20 to 30% too narrow, by our tests."], "values": {"formation_energy_eV_per_atom": -1.845, "energy_above_hull_meV_per_atom": 87, "cohesive_energy_eV_per_atom": 4.9, "band_gap_eV": 3.22, "gap_is_direct": true, "least_direct_gap_eV": 3.22, "density_g_per_cm3": 5.63, "volume_Å3_per_atom": 10.24, "magnetic_order": "none", "formation_energy_with_spin_orbit_eV_per_atom": -1.84, "band_gap_with_spin_orbit_eV": 3.23, "least_direct_gap_with_spin_orbit_eV": 3.23, "dimensions_of_bonding": 3, "is_polar": false, "nearest_neighbours_Å": {"B–O": 1.46, "Zn–O": 1.9, "Sb–O": 1.96}, "neighbours": {"Zn": "7 O (3 at 1.90 to 2.00, 2 at 2.43 and 2 at 2.73 Å) [2 more O at 3.24 Å]", "Sb": "6 O (4 at 1.96 and 2 at 1.99 Å) [SbO₆ octahedron, angles 87 to 93°]", "B": "4 O (2 at 1.46 and 2 at 1.51 Å)", "O1": "1 Zn at 1.90 Å and 2 Sb at 1.96 Å", "O2": "1 B at 1.46 Å, 1 Sb at 1.96 Å (B–O–Sb 129°) and 2 Zn at 2.43 and 2.73 Å", "O3": "1 B at 1.51 Å, 1 Sb at 1.99 Å and 1 Zn at 2.00 Å"}, "shortest_distances_of_other_pairs_Å": {"Zn–B": 2.61, "Zn–Sb": 3.18, "Sb–Sb": 3.54, "Zn–Zn": 3.91}, "lowest_mixture_of_other_formulas": [{"formula": "ZnSb2O6", "space_group": "P4_2/mnm", "share_of_atoms": 0.562, "formation_energy_eV_per_atom": -1.604, "structure_is_from": "the Materials Project"}, {"formula": "Zn4B6O13", "space_group": "I-43m", "share_of_atoms": 0.287, "formation_energy_eV_per_atom": -2.308, "structure_is_from": "the Materials Project"}, {"formula": "ZnB4O7", "space_group": "Pbca", "share_of_atoms": 0.15, "formation_energy_eV_per_atom": -2.442, "structure_is_from": "the Materials Project"}], "energy_above_that_mixture_meV_per_atom": 87}, "structure": {"cell": {"a": 6.552, "b": 7.883, "c": 7.088, "beta": 116.46}, "sites": [["Zn", "4e", 0, 0.3478, 0.25], ["Sb", "4a", 0, 0, 0], ["B", "4e", 0, 0.6785, 0.25], ["O", "4e", 0, 0.107, 0.25], ["O", "8f", 0.1009, 0.2198, 0.64], ["O", "8f", 0.172, 0.4455, 0.9002]], "relaxed_in": "r²SCAN", "before_relaxation": {"source": "a calculated one from the Alexandria database", "space_group": "C2/c", "cell": {"a": 6.708, "b": 7.969, "c": 7.202, "beta": 116.98}, "sites": [["Zn", "4e", 0, 0.3474, 0.25], ["Sb", "4a", 0, 0, 0], ["B", "4e", 0, 0.6784, 0.25], ["O", "4e", 0, 0.1073, 0.25], ["O", "8f", 0.0959, 0.2218, 0.6376], ["O", "8f", 0.1729, 0.4466, 0.8967]]}}, "notes_on_the_results": {"notes": ["Through its 7 O, Zn shares edges with 2 Zn, 4 Sb and 1 B, and corners with 4 B. Through its 6 O, Sb shares edges with 4 Zn, and corners with 2 Sb (Sb–O–Sb 129°) and 4 B. Through its 4 O, B shares an edge with 1 Zn, and corners with 4 Zn and 4 Sb.", "The formation energy is relative to hcp Zn, rhombohedral Sb, α-rhombohedral B and O₂ molecules.", "No moments survive from a start with parallel spins.", "The band gap is direct, at Γ."]}, "run_times": {"relaxation_and_ground_state": ["The learned potential PET-MAD, first guess at the structure, which DFT may not use (16 atoms): 16 s on 4 vCPUs (AMD EPYC).", "r²SCAN single point, 2 runs (16 atoms): 10 s (36 k-points) and 32 s (63 k-points, spin-polarised) on 4 vCPUs (Intel Xeon).", "r²SCAN single point (16 atoms, 294 k-points): 16 s on 16 vCPUs (Intel Xeon).", "r²SCAN relaxation (16 atoms, 63 k-points, 6 steps): 13 s on 16 vCPUs (Intel Xeon).", "r²SCAN single point with band energies (16 atoms, 63 k-points, bands at 114 k-points): 10 s on 16 vCPUs (Intel Xeon).", "r²SCAN single point with band energies (16 atoms, 63 k-points, bands at 5 k-points): 16 s on 4 vCPUs (Intel Xeon).", "r²SCAN+SOC single point with band energies (16 atoms, 36 k-points, bands at 11 k-points): 10 s on 16 vCPUs (Intel Xeon).", "Together these used 18 vCPU-minutes."]}}